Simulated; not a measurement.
{"formula": "K3La2USe6", "space_group": "C2/m", "property": "effective masses", "method": {"name": "r²SCAN+rVV10 without spin–orbit coupling or phonons, as the bare bands' conductivity masses, averaged over each edge's carriers at 300 K", "program": "The DFT code and BoltzTraP2 26.3.1", "known_error": "We have no test on magnets or on bands as narrow as its holes', whose masses depend strongly on the functional, and whose real carriers often hop as small polarons."}, "notes": ["A carrier's mass is the harmonic mean over directions.", "The distance to the next band is the least at one k-point, among the states within 0.1 eV of the edge.", "The masses are averaged over magnetic domains.", "The moments are held in their order, which a real crystal may have lost at 300 K. Another order, even of nearly the same energy, can halve or double a heavy mass.", "Values are capped at 50 mₑ. A heavier mass is only rough, and the interpolation's noise can make it far too light.", "In reality an actinide's 5f bands are much changed by spin–orbit coupling and by correlation, which are left out, so the figures for any edge that is made of them are only a rough guide.", "The remaining notes are on the crystal's structure and ground state.", "A partly filled 5f shell has several states in r²SCAN, and a calculation can end in one that is up to 0.1 eV per atom above the lowest, with another gap and another ranking of the magnetic orders.", "The ground state's moments on uranium are the spins alone, without the orbital moments that spin–orbit coupling brings. The real moments on uranium, and their order, may be quite different, or they may vanish.", "r²SCAN puts the filled 5f levels of uranium too high and the empty ones too low, so the real gap may be much wider than r²SCAN's.", "With spin–orbit coupling a gap in r²SCAN+rVV10 is usually too narrow, so it needn't be nearer the real one than the gap without.", "r²SCAN+rVV10 can choose the wrong magnetic order, or give one to a crystal that really has none."], "caution": "Some of these results are doubtful; see the notes after them.", "values": {"electron_mass_mₑ": 0.61, "electron_masses_by_direction_mₑ": {"along b": 0.57, "along a": 0.58, "normal to the ab plane": 0.7}, "electron_density_of_states_mass_mₑ": 1.5, "effective_density_of_conduction_states_at_300_K_per_cm3": 4.5e+19, "distance_to_the_next_conduction_band_of_its_spin_eV": 0.21, "hole_mass_mₑ": 32, "hole_masses_by_direction_mₑ": {"along b": 20, "along a": 26, "normal to the ab plane": "over 50"}, "hole_density_of_states_mass_mₑ": 16, "effective_density_of_valence_states_at_300_K_per_cm3": 1.6e+21, "distance_to_the_next_valence_band_of_its_spin_eV": 0.0}, "structure": {"cell": {"a": 7.594, "b": 13.153, "c": 7.96, "beta": 108.55}, "sites": [["K", "2a", 0, 0, 0], ["K", "4g", 0, 0.3325, 0], ["La", "4h", 0, 0.1666, 0.5], ["U", "2d", 0, 0.5, 0.5], ["Se", "4i", 0.2431, 0, 0.7152], ["Se", "8j", 0.2361, 0.3356, 0.7152]], "relaxed_in": "r²SCAN+rVV10", "starting_structure": "a calculated one from the Alexandria database"}, "ground_state": {"method": "r²SCAN+rVV10", "program": "dft", "energy_above_hull_meV_per_atom": 1, "magnetic_order": "antiferromagnetic"}, "notes_on_the_results": {"notes": ["Holes: 19.9 mₑ along b, 25.7 along a and 230 normal to the ab plane, with a harmonic mean of 32.1. Their density-of-states mass, with all bands and valleys, is 15.8 mₑ. At the edge's own wavevector, the next band of its spin lies 0.04 eV lower. Among the states within 0.1 eV of the edge, that vertical distance falls to zero.", "The gap of these bands, 0.57 eV, is well under HSE06's, 1.40, so their edges may be other states than the real ones, or have other shapes.", "The magnetic cell is twice as large as the crystal's primitive cell. That folds the bands, so the next band can be the same one, brought from another wavevector.", "The remaining notes are on the crystal's structure and ground state.", "The ground state's band edges weren't searched for again with spin–orbit coupling, so its gap with that may be too wide."]}, "run_times": {"this_property": ["r²SCAN+rVV10 single point with band energies, 6 runs (24 atoms, 64 k-points, spin-polarised): from 4.1 min (bands at 42 k-points) to 8.3 min (bands at 285 k-points) on 16 vCPUs (Intel Xeon), summing to 38 min.", "BoltzTraP2, band interpolation and Boltzmann transport (24 atoms, 16 bands, 617 irreducible k-points): 40 s on 4 vCPUs (AMD EPYC).", "Together these used 10 vCPU-hours."]}}